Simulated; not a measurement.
{"formula": "CaMo6Se4S4", "space_group": "P1", "property": "relaxed structure and formation energy", "method": {"name": "r²SCAN", "program": "dft", "known_error": "On compounds other than oxides and halides in our tests, it missed measured formation enthalpies by 0.06 eV per atom and volumes by 1.6% on average. Its competing phases and elements may have used any of our builds. Put on one zero, their energies agreed within 0.13 meV per atom in nine of ten, but about one magnetic run in fifty ended in another state."}, "notes": ["A learned potential took the relaxation's first steps, and DFT finished it. No distortion of lower symmetry was looked for, except any that an order of spins or orbitals brings, so the crystal may be unstable against one.", "The hull is built from a list of measured and predicted phases of these elements, in the same method. Most of those were relaxed by a learned potential and then loosely by DFT, which in a few left the potential's cell as it was.", "In our tests the cohesive energies of 22 transition metals missed by 0.4 eV per atom on average, and a compound carries its elements' errors in proportion.", "A label such as Mo1 counts that element's sites, in the structure's order.", "The formation energy is relative to fcc Ca, bcc Mo, trigonal Se and orthorhombic S₈.", "Our list of phases has no other structure of this formula, so none was compared."], "caution": "Some of these results are doubtful; see the notes after them.", "structure": {"cell": {"a": 6.731, "b": 6.695, "c": 6.679, "alpha": 90.26, "beta": 89.74, "gamma": 91.67}, "sites": [["Ca", "1a", 0, 0, 0], ["Mo", "1a", 0.2127, 0.4179, 0.5752], ["Mo", "1a", 0.4005, 0.5562, 0.2602], ["Mo", "1a", 0.4217, 0.7706, 0.5978], ["Mo", "1a", 0.5308, 0.2359, 0.4354], ["Mo", "1a", 0.5535, 0.4489, 0.7747], ["Mo", "1a", 0.7495, 0.5875, 0.4619], ["Se", "1a", 0.2246, 0.6245, 0.8996], ["Se", "1a", 0.6151, 0.8828, 0.2665], ["Se", "1a", 0.7313, 0.3835, 0.1365], ["Se", "1a", 0.8514, 0.2546, 0.6384], ["S", "1a", 0.113, 0.7282, 0.4046], ["S", "1a", 0.2199, 0.2338, 0.2663], ["S", "1a", 0.3523, 0.1305, 0.7479], ["S", "1a", 0.732, 0.7733, 0.7676]], "relaxed_in": "r²SCAN", "before_relaxation": {"source": "a guess, made by putting other elements into another crystal's structure, and relaxing or resizing it with learned potentials", "space_group": "P1", "cell": {"a": 6.677, "b": 6.694, "c": 6.757, "alpha": 90.01, "beta": 90.1, "gamma": 91.02}, "sites": [["Ca", "1a", 0, 0, 0], ["Mo", "1a", 0.2176, 0.4324, 0.5523], ["Mo", "1a", 0.3981, 0.5731, 0.2392], ["Mo", "1a", 0.4232, 0.7831, 0.5779], ["Mo", "1a", 0.5362, 0.2563, 0.4164], ["Mo", "1a", 0.5598, 0.4622, 0.7566], ["Mo", "1a", 0.7464, 0.6043, 0.4438], ["Se", "1a", 0.2243, 0.6347, 0.8771], ["Se", "1a", 0.6064, 0.8995, 0.2419], ["Se", "1a", 0.7358, 0.4012, 0.1199], ["Se", "1a", 0.8568, 0.261, 0.6219], ["S", "1a", 0.1106, 0.749, 0.3823], ["S", "1a", 0.2212, 0.2548, 0.2404], ["S", "1a", 0.3612, 0.1454, 0.7295], ["S", "1a", 0.7384, 0.7804, 0.7548]]}}, "values": {"formation_energy_eV_per_atom": -0.937, "energy_above_hull_meV_per_atom": 0, "cohesive_energy_eV_per_atom": 4.79, "band_gap_eV": 0.0, "states_at_fermi_level_per_eV_per_atom": 0.28, "unenhanced_sommerfeld_coefficient_mJ_per_K2_per_mol_of_atoms": 0.66, "density_g_per_cm3": 5.85, "volume_Å3_per_atom": 20.06, "magnetic_order": "none", "dimensions_of_bonding": 3, "is_polar": true, "nearest_neighbours_Å": {"Mo–S": 2.38, "Mo–Se": 2.55, "Ca–S": 2.77}, "neighbours": {"Ca": "4 S at 2.77 to 3.37 Å and 4 Se at 3.04 to 3.31 Å [CaS₄Se₄ cube]", "Mo1": "3 S (1 at 2.40, 1 at 2.46 and 1 at 2.48 Å), 2 Se at 2.57 and 2.67 Å and 4 Mo (1 at 2.61, 2 at 2.66 and 1 at 2.72 Å)", "Mo2 and Mo6": "2 S at 2.39 to 2.62 Å, 3 Se at 2.56 to 2.73 Å and 4 Mo at 2.61 to 2.75 Å", "Mo3": "3 S (1 at 2.38, 1 at 2.46 and 1 at 2.66 Å), 2 Se at 2.59 and 2.66 Å and 5 Mo (4 at 2.64 to 2.72 and 1 at 3.36 Å)", "Mo4": "2 S at 2.38 and 2.50 Å, 3 Se (1 at 2.55, 1 at 2.59 and 1 at 2.69 Å) and 5 Mo (4 at 2.62 to 2.75 and 1 at 3.36 Å)", "Mo5": "2 S at 2.45 and 2.50 Å, 3 Se (1 at 2.58, 1 at 2.67 and 1 at 2.74 Å) and 4 Mo at 2.63 to 2.68 Å", "Se1, Se2 and Se3": "4 Mo at 2.56 to 2.74 Å and 1 Ca at 3.04 to 3.31 Å", "Se4": "4 Mo at 2.55 to 2.67 Å and 1 Ca at 3.15 Å", "S1 and S3": "4 Mo at 2.46 to 2.66 Å and 1 Ca at 3.01 to 3.37 Å", "S2 and S4": "3 Mo at 2.38 to 2.45 Å and 1 Ca at 2.77 to 2.79 Å"}, "lowest_mixture_of_other_formulas": [{"formula": "CaMo6S8", "space_group": "R-3", "share_of_atoms": 0.5, "formation_energy_eV_per_atom": -1.029, "structure_is_from": "the Materials Project"}, {"formula": "MoSe2", "space_group": "P6_3/mmc", "share_of_atoms": 0.35, "formation_energy_eV_per_atom": -0.746, "structure_is_from": "the Materials Project"}, {"formula": "Mo", "share_of_atoms": 0.083}, {"formula": "CaSe", "space_group": "Fm-3m", "share_of_atoms": 0.067, "formation_energy_eV_per_atom": -2.324, "structure_is_from": "the Materials Project"}], "energy_above_that_mixture_meV_per_atom": -7}, "notes_on_the_results": {"notes": ["The states at the Fermi level are averaged over about 0.1 eV. Its bands overlap so little that this average may be what gives it most of them, so they and the Sommerfeld coefficient are only rough.", "Through its 4 Se and 4 S, Ca shares edges with 6 Mo, and corners with 18 Mo. Through their 2 Se and 3 S, Mo1 and Mo3 each share edges with 1 Ca and 5 Mo, and corners with 3 Ca and 4 Mo (Mo–S/Se–Mo 122 to 138°). Through their 3 Se and 2 S, Mo2 and Mo4 to Mo6 each share edges with 1 Ca and 5 Mo, and corners with 3 Ca and 4 Mo (Mo–S/Se–Mo 121 to 138°).", "No lower state came from starting with parallel or opposed spins.", "It has no gap, as the valence and conduction bands overlap, by at least 0.08 eV."]}, "run_times": {"relaxation_and_ground_state": ["The learned potential PET-MAD, first guess at the structure, which DFT may not use (15 atoms): 18 s on 4 vCPUs (AMD EPYC).", "r²SCAN single point, 13 runs (15 atoms): from 16 s (108 k-points, light settings) to 55 s (108 k-points, spin-polarised, light settings) on 16 vCPUs, summing to 5.9 min.", "r²SCAN relaxation (15 atoms, 128 k-points, 9 steps): 59 s on 16 vCPUs (AMD EPYC).", "r²SCAN single point with band energies, 3 runs (15 atoms, 144 k-points): from 24 s (bands at 45 k-points) to 48 s (bands at 392 k-points) on 16 vCPUs (AMD EPYC), summing to 98 s.", "Together these used 2.3 vCPU-hours."]}}